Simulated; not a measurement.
{"formula": "Hf5AlSn2", "space_group": "I4/mcm", "property": "surface energy and work function", "of": {"face": "(1 0 0)", "termination": "Hf, with Sn at 0.56 Å beneath it as cut"}, "method": {"name": "r²SCAN on a slab", "program": "dft", "known_error": "In our r²SCAN tests, work functions were 0.2 eV too low on average and up to 0.7 (37 faces of 16 crystals), and five elements' mean surface energies within 21% of measurement; compounds' are untested."}, "notes": ["The surface stress is rough: in our test on one face of a metal, it went from 0.8 to 1.9 N/m with the mesh and the thickness.", "The cut breaks 26.3 Hf–Sn (2.92 to 3.21 Å) and 19.7 Hf–Hf (3.25 to 3.53 Å) bonds per nm², for the two new faces together.", "The slab is bare and stoichiometric. A learned potential (PET-OMat) chose its cut and starting positions, from which r²SCAN relaxed it. A reconstruction may have been missed, and no other thickness was tried.", "The values leave out spin–orbit coupling."], "structure": {"cell": {"a": 11.034, "c": 5.516}, "sites": [["Hf", "4b", 0, 0.5, 0.25], ["Hf", "16k", 0.0759, 0.2158, 0], ["Al", "4a", 0, 0, 0.25], ["Sn", "8h", 0.1647, 0.6647, 0]], "relaxed_in": "r²SCAN", "starting_structure": "a calculated one from the Materials Cloud three-dimensional crystals database, as copied in the data set Massive Atomic Diversity", "slab": {"atoms": 32, "thickness_A": 11.0, "surface_cell": {"a": 5.52, "b": 11.03, "gamma": 90.0}}}, "values": {"surface_energy_J_per_m2": 1.75, "work_function_eV": 4.3, "tensile_surface_stress_averaged_over_directions_N_per_m": 1.7, "outer_atoms_move_out_from_slab_middle_A": {"Hf": -0.33}}, "ground_state": {"method": "r²SCAN", "program": "dft", "energy_above_hull_meV_per_atom": 0, "magnetic_order": "none"}, "run_times": {"this_property": ["The learned potential PET-OMat, first guess at the structure, which DFT may not use (16 atoms): 15 s on 4 vCPUs (AMD EPYC).", "The learned potential PET-OMat, screening and relaxations of candidate slabs, 4 runs (at most 112 atoms): from 65 s (1 face) to 5.5 min (12 faces) on 16 vCPUs (AMD EPYC), summing to 9.0 min.", "r²SCAN relaxation in a fixed cell, 3 runs (cell with vacuum, 5 steps): from 88 s (32 atoms, 49 k-points) to 4.0 min (32 atoms, 28 k-points) on 16 vCPUs (AMD EPYC), summing to 8.1 min.", "r²SCAN single point, 6 runs: from 44 s (16 atoms, 686 k-points) to 2.5 min (48 atoms, 49 k-points, cell with vacuum) on 16 vCPUs (AMD EPYC), summing to 8.0 min.", "Together these used 6.7 vCPU-hours.", "These runs were for 3 cuts of its faces together."]}}